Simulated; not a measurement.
{"formula": "Ir3Si2", "space_group": "P-3m1", "property": "pair of antisites", "of": {"defect": "Ir and Si on each other's sites", "charge": 0}, "method": {"name": "r²SCAN supercell, relaxed in a fixed cell", "program": "dft", "known_error": "It wasn't checked against measurement; in our tests larger cells changed it by up to 0.52 eV, and may change it by more where the two atoms aren't neighbours or leave their sites."}, "notes": ["Two nearby atoms of unlike elements, from among Ir and Si, were exchanged in a supercell of 60 atoms that repeats every 9.5 Å, and all atoms were relaxed in the fixed cell.", "An element's sites are numbered in the order in which the structure lists them.", "The values leave out spin–orbit coupling."], "values": {"energy_to_exchange_two_nearby_atoms_eV": 4.41}, "structure": {"cell": {"a": 3.976, "c": 5.152}, "sites": [["Ir", "1a", 0, 0, 0], ["Ir", "2d", "1/3", "2/3", 0.3272], ["Si", "2d", "1/3", "2/3", 0.7952]], "relaxed_in": "r²SCAN", "starting_structure": "a calculated one from the Open Quantum Materials Database"}, "ground_state": {"method": "r²SCAN", "program": "dft", "energy_above_hull_meV_per_atom": 0, "magnetic_order": "none"}, "notes_on_the_results": {"notes": ["The cheapest pair is Ir2–Si (2.38 Å), whose exchange takes 4.41 eV.", "The mean distance to the atoms that were nearest to each site goes from 2.39 to 2.40 Å with Si on Ir2's site (3 Si and 1 Ir, which end at 2.25 to 2.46 Å) and from 2.45 to 2.64 Å with Ir on Si's site (6 Ir and 1 Si, which end at 2.25 to 3.22 Å). Those atoms are each site's nearest before the swap, and needn't be so afterwards. The distances that shorten by 0.4 Å or more, to under 3.6 Å, are 2 Ir–Si from 2.91 to 2.48 Å, 1 Ir–Si from 3.12 to 2.62 Å and 2 Ir–Si from 3.98 to 3.50 Å. One Ir atom moves by 0.7 Å.", "A learned potential (PET-OMat) gave DFT its first guesses, and found no other low minimum by pushing the atoms around this pair, leaving aside any in which it goes back. Also relaxed: Ir2–Si (2.41 Å), 0.51 eV higher; Ir1–Si (2.53 Å), 0.67 eV higher. That comparison is only on the relaxation's coarser k-points."]}, "run_times": {"this_property": ["The learned potential PET-OMat, relaxations of a supercell with an antisite pair (60 atoms, 3 defect positions): 33 s on 16 vCPUs (AMD EPYC).", "r²SCAN relaxation in a fixed cell, 4 runs (60 atoms, 3×3×3 k-mesh): from 47 s (6 steps) to 81 s (7 steps) on 16 vCPUs (AMD EPYC), summing to 4.3 min.", "r²SCAN single point, 7 runs (60 atoms): from 52 s (3×3×3 k-mesh, spin-polarised) to 4.0 min (196 k-points) on 16 vCPUs (AMD EPYC), summing to 13 min.", "r²SCAN single point, 2 runs (5 atoms): 3 s (324 k-points) and 29 s (2,352 k-points) on 4 vCPUs.", "Together these used 4.8 vCPU-hours.", "Its runs, timed or not, include those on the perfect crystal."]}}